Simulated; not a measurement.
{"formula": "Na4GeO4", "space_group": "P-1", "property": "point defect", "of": {"defect": "Al on Ge's site"}, "method": {"name": "r²SCAN supercell at one k-point, searched from several starting structures in PBEsol, relaxed in VASP, given its energies by single points in our DFT code, corrected for its size, and set against HSE06's band edges", "program": "VASP 6.6.1 for the supercells' structures, with our DFT code for their energies, our DFT code for the band edges and the permittivity, and pydefect 0.10.1 for the correction", "known_error": "Twenty-four acceptors' levels were 0.26 eV from measured ones on average, and mostly too deep, and localised holes were up to 0.8 eV too deep; formation energies were 0.5 eV off for Schottky and Frenkel pairs, nearly all in halides, and a like calculation of neutral oxygen vacancies was 0.8 eV off. All those tests but the oxygen vacancies' had VASP's energies for the supercells, and not our DFT code's. The cells weren't relaxed again in our DFT code, which would usually change the energies only slightly. A capture's relaxation and emission peak are more sensitive to that."}, "notes": ["Charges from +1 to −1 were calculated, in a supercell of 72 atoms whose images lie 10.6 Å apart. There, at one mean-value k-point, away from Γ, VASP relaxed seven defect structures with PBEsol, and then, with r²SCAN, the best at each charge that the defect held. A relaxation stops, often at its first step in the second functional, once it is predicted to gain under 4 meV more in the first or 8 meV in the second, and that gain is counted. One that runs out of steps may have up to 50 meV left. The size correction (after Kumagai and Oba) uses a static permittivity of 5.8 to 7.2 by axis.", "The remaining notes are on the crystal's structure and ground state.", "The gap in r²SCAN is typically 20 to 30% too narrow, by our tests."], "caution": "Some of these results are doubtful; see the notes after them.", "structure": {"cell": {"a": 5.664, "b": 5.673, "c": 8.563, "alpha": 81.3, "beta": 71.41, "gamma": 68.08}, "sites": [["Na", "2i", 0.0197, 0.2661, 0.4353], ["Na", "2i", 0.1065, 0.7288, 0.1792], ["Na", "2i", 0.2593, 0.2432, 0.013], ["Na", "2i", 0.4483, 0.2399, 0.6038], ["Ge", "2i", 0.343, 0.721, 0.755], ["O", "2i", 0.1401, 0.5305, 0.8047], ["O", "2i", 0.2042, 0.9741, 0.6239], ["O", "2i", 0.3373, 0.4702, 0.3613], ["O", "2i", 0.3518, 0.846, 0.9273]], "relaxed_in": "r²SCAN", "starting_structure": "a calculated one from the Materials Project"}, "values": {"host_band_gap_eV": 4.66, "stable_charges": [0, -1], "further_charges_may_be_stable": true, "transition_levels": [{"charges": "0/-1", "above_valence_band_eV": 2.59, "below_conduction_band_eV": 2.07, "kind": "hole localised at the defect"}], "formation_energy_with_fermi_level_at_valence_band_top_eV": {"+1": 0.43, "0": 0.33, "-1": 2.92}, "formation_energy_with_fermi_level_in_mid_gap_eV": 0.33, "growth_for_these_energies": {"favours_the_defect": "most", "chemical_potentials_from_elements_at_0_K_eV": {"Al": -7.94, "Ge": -6.44}, "in_equilibrium_with": ["O₂ gas at 1000 K and 1 bar", "solid Na₈Al₂O₇ (structure by analogy)"]}, "unpaired_electrons": {"0": 1, "-1": 0}, "capture_of_a_carrier": {"charge_before": 0, "captures": "electron", "zero_phonon_line_eV": 2.07, "relaxation_energy_eV": 1.1, "mean_phonon_energy_meV": 57, "huang_rhys_factor": 19.2, "classical_barrier_to_nonradiative_capture_eV": 0.21, "emission_peak_if_radiative_eV": 0.97, "emission_width_at_300_K_eV": 0.66}}, "ground_state": {"method": "r²SCAN", "program": "our DFT code", "energy_above_hull_meV_per_atom": 0, "magnetic_order": "none"}, "notes_on_the_results": {"notes": ["Aligned by the mean electrostatic potential, HSE06's valence-band top lies 0.80 eV below r²SCAN's, and its conduction-band bottom 0.26 eV above r²SCAN's, whose gap is 3.60 eV with the supercell's settings. Unless it is said below, a deep level stays put while those edges move, so its depth changes by that edge's shift.", "The formation energies and levels are from single points in our DFT code with r²SCAN, at the same k-point, on the structures that VASP relaxed: the perfect cell's and the defect's at charges of +1, 0 and −1, and also as the trapped hole distorts it. The elements' energies are our DFT code's too, as the chemical potentials are. The structures, the spins, the orbitals that decide which states count and the relaxation that follows a capture are VASP's. So are r²SCAN's own gap and band edges above, and the energy by which the perfect crystal traps a carrier, which therefore compares only roughly with the energies here.", "At the level (0/−1) the hole is localised on a pair of O that were 2.84 Å apart. Its energy is taken from the orbital that it empties, in the distorted cell with that orbital filled, since r²SCAN would spread it out, and moves with the valence-band top from r²SCAN to HSE06. It isn't known whether the defect can turn positive, since no starting structure put a second hole into the first one's distortion.", "At a charge of −1, it has 4 O at 1.76 to 1.79 Å, where Ge had 4 O at 1.75 to 1.78 Å. At a charge of 0 the defect has the localised hole. It is shared by two O, which close from 2.84 to 2.58 Å and hold 46% of its orbital each.", "At a charge of 0 the defect can capture an electron from the conduction-band bottom, which frees 2.07 eV. The atoms then move, by 1.8 amu^½ Å in mass-weighted distance, and give 1.10 eV to phonons, so the emission peaks at 0.97 eV. Of that relaxation, 0.46 eV is the correction for the cell's size, mostly for the ions' polarisation beyond it. The motion and its forces are only those within the cell. By the forces that set off that motion, the phonons' mean energy is 57 meV, and so the Huang–Rhys factor is 19. That makes the band 0.59 eV wide at half its height in the cold, and 0.66 eV at 300 K. The two states' parabolas cross 0.21 eV up, which is the classical barrier to capture without light. Any error in HSE06's gap passes into these energies. Stiff modes rule the phonons' mean energy, so the Huang–Rhys factor is a lower bound. In our tests in GaN, this method's emission peaks were 0.15 to 0.9 eV too low.", "By this method a hole also traps itself in the perfect crystal, by 0.87 eV, so no more than the rest of its depth binds it to the defect.", "O₂ is taken as no richer than at 1000 K and 1 bar, and all else is at 0 K. With the Fermi level less than 1.74 eV below the conduction-band bottom its energy is below zero, so it would form until it had pushed the Fermi level back.", "Only the nearest neighbours are listed, so longer bonds may be left out. HSE06 often makes so wide a gap too narrow, by a few tenths of an eV or, in the widest, by over 2 eV, so levels may lie further from one edge or both than is given, and one just inside the true gap may be missed. The edges' error also passes into the formation energies of charged states, and of those with a shallow or localised carrier."]}, "run_times": {"this_property": ["Our DFT code, r²SCAN single point, 6 runs: from 12 s (72 atoms, 1 k-point) to 1.7 min (72 atoms, 1 k-point, spin-polarised, charged cell) on 4 vCPUs, summing to 5.0 min.", "Our DFT code, HSE06 single point with band energies (18 atoms, 24 k-points, bands at 2 k-points): 78 s on 16 vCPUs (AMD EPYC).", "Our DFT code, r²SCAN single point with band energies (18 atoms, 75 k-points, bands at 4 k-points): 7 s on 16 vCPUs (AMD EPYC).", "Our DFT code, r²SCAN single point with band energies (18 atoms, 75 k-points, bands at 14 k-points): 42 s on 4 vCPUs (Intel Xeon).", "Our DFT code, r²SCAN DFPT Γ-point phonons, permittivity and Born charges with their ground state (18 atoms, 48 k-points, further k-points of its own for the field's response): 52 s on 16 vCPUs (AMD EPYC).", "pydefect, finite-size charge corrections, 16 runs: 2 to 3 s each on 4 vCPUs, summing to 36 s.", "Its runs, timed or not, include those on the perfect crystal, and any on an element, but not those behind its hull of competing phases."]}}